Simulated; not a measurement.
{"formula": "Na2CeCl6", "space_group": "R-3", "property": "effective masses", "method": {"name": "r²SCAN+rVV10 without spin–orbit coupling or phonons, as the bare bands' conductivity masses, averaged over each edge's carriers at 300 K", "program": "The DFT code and BoltzTraP2 26.3.1"}, "notes": ["A carrier's mass is the harmonic mean over directions.", "The distance to the next band is the least at one k-point, among the states within 0.1 eV of the edge.", "A density-of-states mass gives the effective density of states at 300 K, and can lie under the conductivity mass where a band isn't parabolic.", "Values are capped at 50 mₑ. A heavier mass is only rough, and the interpolation's noise can make it far too light.", "Coordinates of k are in the reciprocal axes of the conventional cell.", "The remaining notes are on the crystal's structure and ground state.", "The gap of a halide in r²SCAN+rVV10 is typically 25 to 35% too narrow, by our tests."], "caution": "Some of these results are doubtful; see the notes after them.", "values": {"electron_mass_mₑ": "over 50", "electron_masses_by_direction_mₑ": {"in the ab plane": "over 50", "along c": "over 50"}, "electron_density_of_states_mass_mₑ": 45, "effective_density_of_conduction_states_at_300_K_per_cm3": 7.5e+21, "conduction_bottom_at": "Γ", "distance_to_the_next_conduction_band_eV": 0.17, "hole_mass_mₑ": 5.7, "hole_masses_by_direction_mₑ": {"in the ab plane": 7.3, "along c": 3.9}, "hole_density_of_states_mass_mₑ": 14, "effective_density_of_valence_states_at_300_K_per_cm3": 1.3e+21, "valence_top_at": "near k = (0.36, −0.23, 0.4)", "distance_to_the_next_valence_band_eV": 0.0}, "structure": {"cell": {"a": 6.984, "c": 17.393}, "sites": [["Na", "6c", 0, 0, 0.3304], ["Ce", "3a", 0, 0, 0], ["Cl", "18f", 0.0059, 0.3188, 0.0826]], "relaxed_in": "r²SCAN+rVV10", "starting_structure": "a calculated one, made by putting other elements into a structure from the Materials Project or the Crystallography Open Database and relaxing it with the learned potential PET-OMat"}, "ground_state": {"method": "r²SCAN+rVV10", "program": "dft", "energy_above_hull_meV_per_atom": 13, "magnetic_order": "none"}, "notes_on_the_results": {"notes": ["The conduction band comes within 0.02 eV of its bottom at a point near k = (0.36, −0.23, 0.4) too.", "Electrons, whose edge lies at Γ: 26000 mₑ in the ab plane and 32000 along c, with a harmonic mean of 27000. Their band comes within 0.02 eV of that edge at a point near k = (0.36, −0.23, 0.4), where the gap counts as direct. Their density-of-states mass, with all bands and valleys, is 44.8 mₑ. At the edge's own wavevector, the next band lies 0.20 eV higher. Among the states within 0.1 eV of the edge, that vertical distance falls to about 0.17 eV.", "HSE06 puts the valence top at Γ, so the holes' masses may differ from these.", "With spin–orbit coupling the conduction bottom is at the zone-boundary point k = (0, 0, 1.5), so the electrons' masses may differ from these.", "The conduction band may be cerium's 4f, which r²SCAN misplaces.", "The remaining notes are on the crystal's structure and ground state.", "Another structure of this formula, one from Alexandria in space group P4_2/mnm, lies 7 meV per atom below the crystal."], "on_the_method": {"known_error": "We have no test on bands as narrow as its electrons' and holes', whose masses depend strongly on the functional, and whose real carriers often hop as small polarons."}}, "run_times": {"this_property": ["r²SCAN+rVV10 single point with band energies, 3 runs (9 atoms, 50 k-points): from 6 s (bands at 1 k-point) to 9 s (bands at 40 k-points) on 4 vCPUs (Intel Xeon), summing to 23 s.", "r²SCAN+rVV10 single point with band energies, 4 runs (9 atoms, 50 k-points): from 12 s (bands at 271 k-points) to 16 s (bands at 320 k-points) on 16 vCPUs (Intel Xeon), summing to 59 s.", "BoltzTraP2, band interpolation and Boltzmann transport (9 atoms, 15 bands, 549 irreducible k-points): 30 s on 4 vCPUs (AMD EPYC).", "Together these used 19 vCPU-minutes."]}}